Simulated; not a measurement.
{"formula": "Y3ScO", "space_group": "Pm-3m", "property": "electric field gradients and quadrupole couplings", "method": {"name": "r²SCAN", "program": "dft", "known_error": "In our tests on 74 crystals, none a known magnet or with a U, 83 quadrupole couplings lay typically 10% from the measured ones, but small ones can be far off, and in four salts with nearly degenerate d orbitals Fe's Mössbauer splittings were mostly 1.6 to 3 times too large."}, "notes": ["The gradients are for atoms at rest. Vzz is the tensor's principal value of largest size. A coupling is the size of eQVzz/h, for the isotope's tabulated quadrupole moment Q (Stone, IAEA, INDC(NDS)-0833, 2021).", "The remaining notes are on the crystal's structure and ground state.", "r²SCAN can give a metal moments that are too large, or that the real one lacks, and can choose the wrong order."], "caution": "Some of these results are doubtful; see the notes after them.", "structure": {"cell": {"a": 4.896}, "sites": [["Y", "3c", 0, 0.5, 0.5], ["Sc", "1a", 0, 0, 0], ["O", "1b", 0.5, 0.5, 0.5]], "relaxed_in": "r²SCAN", "starting_structure": "a calculated one from the Alexandria database"}, "values": {"sites": {"Y": {"Vzz_1e21_V_per_m2": -5.6, "asymmetry": 0.0, "Vzz_axis": "along ⟨100⟩ (towards a neighbouring O)"}, "Sc": {"Vzz_1e21_V_per_m2": -0.11, "asymmetry": 0.0, "isotope": "45Sc", "quadrupole_coupling_size_MHz": 0.581, "highest_NQR_line_MHz": 0.125}, "O": {"Vzz_1e21_V_per_m2": -0.65, "asymmetry": 0.0, "isotope": "17O", "quadrupole_coupling_size_MHz": 0.403, "highest_NQR_line_MHz": 0.121}}}, "ground_state": {"method": "r²SCAN", "program": "dft", "energy_above_hull_meV_per_atom": 97, "magnetic_order": "antiferromagnetic"}, "notes_on_the_results": {"notes": ["Among the atoms of Y, Vzz lies along 3 different directions.", "At Sc and O, a coarser mesh of k-points may change the gradient by up to a quarter, or by 0.04 × 10²¹ V/m² where it is small.", "The gradients are those of the magnetic state, whose order, uneven filling of the orbitals or slight distortion can give a site a gradient or an asymmetry that the structure's symmetry forbids. Where it makes a site's atoms differ, the largest is given. Vzz runs from −5.60 to −3.15 at Y. An NQR line leaves out the hyperfine field of that order, which would split it.", "The remaining notes are on the crystal's structure and ground state.", "In its magnetic order, a distortion strains the crystal by up to 1.4%, which is averaged out in the structure that is given."]}, "run_times": {"this_property": ["r²SCAN single point with electric field gradients, 2 runs (10 atoms, spin-polarised): 25 s (810 k-points) and 43 s (1,690 k-points) on 16 vCPUs (AMD EPYC)."]}}